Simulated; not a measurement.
{"material": "amorphous Sb₃₀Se₄₆Te₂₄", "nominal_atomic_percent": {"Sb": 30.0, "Se": 46.0, "Te": 24.0}, "how_its_cells_were_made": "A learned potential (a NEP) cooled 6 melts of about 100 atoms (starting temperature 1200 K) at 0.7 to 2.1 K/ps, under 0.3 GPa, and another, PET-MAD, annealed them. VASP, in r²SCAN+rVV10 without spin, then relaxed each glass's atoms and volume at 0 K. The melts were cooled under a load, which was chosen to bring six trial glasses near their measured densities. So fast a quench leaves more disorder than a real glass has, and the composition may really crystallise or unmix.", "cells": 6, "density": {"method": "The volume that VASP's r²SCAN+rVV10 gave after the learned potential's quench.", "known_error": "It was about 4% under the measured density in 32 chalcogenide glasses and films.", "g_per_cm3": 5.36}, "thermal_conductivity": {"method": "Calculated by the harmonic theory of Allen and Feldman, in r²SCAN+rVV10 without spin, by our plane-wave PAW DFT code. That relaxed each cell's atoms again at its volume, to 0.003 eV/Å, and found its force constants by perturbation theory, at 300 eV and Γ. They were interpolated to 4×4×4 wavevectors, with the long-ranged forces of the Born charges. Those forces are left out in cells 1, 3, 4 and 6, where the filled and empty levels at that k-point, which may be a defect's, lie within 0.5 eV, and the levels there are smeared by 0.05 eV. A mode's diffusivity sums its couplings to the others by the heat flux, and we gave that sum's delta function a Gaussian's standard deviation of 0.3 to 0.31 meV, which is four spacings of the lower half of the modes. The modes have Bose–Einstein statistics, and the structure is frozen at every temperature. Anharmonicity, the long free paths of sound waves, any electrons' heat and a film's interfaces are left out.", "known_error": "It usually reads low, and it failed its check on changes. For about 35 chalcogenide glasses and films at room temperature, it gave a median of about 0.75 of the measured value, and 0.6 to 1.15 for eight in ten. Most bulk selenides read about 0.7, as did Ge₂Sb₂Te₅, the best-measured film, while one laboratory's films and two Te-rich glasses mostly read high. It followed the changes among bulk Ge–Ga–Se glasses, but among like tellurides it did worse than assuming none. Other temperatures are unchecked, and many such glasses soften or crystallise below 600 K.", "numerical_tests": "In tests on about ten chalcogenide cells, another k-point moved the value at 300 K by up to 4%, and the recommended 500 eV by about 1% at most. Leaving out the Born charges' forces lowered it by 2 to 6%. VASP's force constants, with our own sum, gave 7% more in one cell. Twice the atoms moved GeSe₂'s by −1 ± 3%.", "cautions": ["Some of these results are doubtful; see the notes after them."], "at_300_k_w_per_m_k": 0.163, "its_standard_error_over_the_cells": 0.005, "by_cell_at_300_k_w_per_m_k": {"1": 0.149, "2": 0.165, "3": 0.152, "4": 0.156, "5": 0.181, "6": 0.175}, "thermal_diffusivity_at_300_k_mm2_per_s": 0.13, "by_temperature_w_per_m_k": {"100 K": 0.15, "150 K": 0.158, "200 K": 0.161, "250 K": 0.162, "300 K": 0.163, "400 K": 0.164, "500 K": 0.164, "600 K": 0.164}, "notes_on_the_results": {"cautions": ["In cells 1, 5 and 6, some interpolated modes away from Γ are imaginary, and are left out."]}}, "minimum_thermal_conductivity": {"method": "Cahill and Pohl's formula, for comparison, with the speeds of sound from Voigt's averages of VASP's r²SCAN+rVV10 elastic constants. For those a learned potential proposed how the ions follow a strain.", "known_error": "It reads high. For about 35 chalcogenides, the value at 300 K was a median 1.3 times the measured one, and 1.1 to 2.1 for eight in ten. Such cells' Young's moduli average about 14% under the measured ones, so the speeds are probably a little low.", "longitudinal_and_transverse_speeds_km_per_s": [2.22, 1.19], "at_300_k_w_per_m_k": 0.25, "at_high_temperature_w_per_m_k": 0.25}, "thermodynamics": {"method": "Our harmonic sums over the same r²SCAN+rVV10 modes of our DFT code, at constant volume.", "known_error": "They weren't checked against measurements. They leave out anharmonicity, expansion, the glass transition and the configurational entropy.", "heat_capacity_j_per_g_k": {"100 K": 0.192, "150 K": 0.216, "200 K": 0.226, "250 K": 0.231, "300 K": 0.234, "400 K": 0.237, "500 K": 0.238, "600 K": 0.239}, "vibrational_entropy_at_300_k_j_per_k_and_mole_of_atoms": 47.1, "zero_point_energy_mev_per_atom": 20.0}, "vibrations": {"method": "Our sums over the same harmonic r²SCAN+rVV10 modes and Allen–Feldman diffusivities of our DFT code, with the cells pooled. A participation ratio is 1 where all atoms share a mode's energy equally.", "known_error": "They weren't checked against measurements. In four cells of various glasses, VASP's wavenumbers agreed within about 5 cm⁻¹ (root mean square). So small a cell describes the lowest band poorly, and overstates a localised mode's participation ratio.", "columns": ["per cent of the modes", "their mean diffusivity in mm²/s", "per cent of the conductivity at 300 K", "their mean participation ratio at Γ", "per cent of the infrared intensity at Γ, by the Born charges of cells 2 and 5"], "by_wavenumber_per_cm": {"0 to 20": [3.4, 0.468, 12.6, 0.41, 1.7], "20 to 40": [11.3, 0.282, 25.3, 0.48, 4.0], "40 to 60": [14.4, 0.195, 22.0, 0.48, 6.2], "60 to 80": [13.7, 0.139, 15.0, 0.45, 9.6], "80 to 100": [11.2, 0.101, 8.9, 0.38, 11.7], "100 to 120": [7.5, 0.076, 4.4, 0.25, 11.0], "120 to 140": [5.3, 0.051, 2.0, 0.14, 10.1], "140 to 160": [5.9, 0.048, 2.2, 0.15, 15.1], "160 to 180": [7.7, 0.047, 2.7, 0.18, 12.3], "180 to 200": [8.1, 0.047, 2.8, 0.21, 10.6], "200 to 220": [8.4, 0.03, 1.9, 0.16, 5.9], "220 to 240": [2.7, 0.01, 0.2, 0.07, 1.8], "240 to 260": [0.2, 0.002, 0.0, 0.03, 0.0], "260 to 280": [0.1, 0.0, 0.0, 0.02, 0.0]}}, "notes_on_the_results": {"remarks": ["1 of the 6 melts showed Bragg peaks at first, and ended amorphous only when cooled again, faster."]}, "run_times": ["r²SCAN+rVV10 relaxation, perturbation theory and Allen–Feldman sums in our DFT code, 4 runs (100 atoms): 1,214 to 2,770 s each on 16 vCPUs (AMD EPYC).", "r²SCAN+rVV10 relaxation, perturbation theory with a field and Allen–Feldman sums in our DFT code, 2 runs (100 atoms): 1,189 to 2,901 s each on 16 vCPUs (AMD EPYC)."]}